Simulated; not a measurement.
{"material": "monolayer WSSe (Se side down) on Tl(10-10)", "family": "contacts to monolayer semiconductors", "design": {"channel": "Se-down-WSSe", "contact": "Tl", "face": "(10-10)"}, "system": "monolayer WSSe (Se side down) on Tl(10-10)", "channel": "WSSe (Se side down)", "contact": "Tl", "contact_structure": "hcp", "contact_face": "(10-10)", "method": "One unstrained sheet on a slab of the contact, relaxed in r²SCAN+rVV10 by our DFT code, with 0.1 eV of Gaussian smearing, from a structure that the learned potential PET-MAD had chosen and relaxed. The free sheet's HSE06 band edges, with spin–orbit shifts from r²SCAN in VASP, are placed by the electrostatic potential at the sheet's innermost atoms. The values are the cells' weighted mean.", "check_against_measurements": {"summary": "Against published spectra of 18 monolayers on clean conductors (such as those of Bruix et al.), hole barriers were 0.20 eV off (root mean square, and 0.64 at worst), and the change from one channel to another 0.13 eV off, while three monolayer transistors' electron barriers (Xing et al. and Liu et al.) were 0.16 to 0.63 eV under the calculated ones. The change from one contact to another is much less sure: in those spectra it was 0.23 eV off, no better than predicting no change (0.20), and in devices, mostly of thicker flakes that were calculated as one sheet, it was 0.34 eV off against 0.42, a gain that rests on one laboratory's series, with only 5 of 14 large calculated changes measured at half their size or more. One more measured contact gave no result, as its relaxation didn't settle. A later comparison, with one spectrum each of MoSSe, WSSe, PtTe₂, phosphorene, arsenene and PbI₂ (such as that of Sakano et al.), was worse: their hole barriers were 0.38 eV off (0.73 for phosphorene), and a change of channel 0.41 eV, against 0.73 for predicting none. Beyond those, only the dichalcogenides of Mo and W, PtSe₂, InSe and GaSe were compared. The other properties, the metallic compounds and most of the other contacts weren't.", "properties": {"electron barrier": {"bar": "missed, with an error of 0.23 eV in a change of contact in spectra, against 0.20 for predicting no change, though it met the bar in devices and, over all the spectra, for a change of channel", "least_change_taken_as_resolved": "0.45 eV"}, "hole barrier": {"bar": "missed, with an error of 0.23 eV in a change of contact in spectra, against 0.20 for predicting no change, though it met the bar in devices and, over all the spectra, for a change of channel", "least_change_taken_as_resolved": "0.45 eV"}}, "failed": {"a barrier's change between two contacts, against spectra": "an error in a change of 0.23 eV, against a bar of 0.40 and 0.20 for predicting no change, though it beat that against devices"}}, "limits": "This is an ideal, clean and static contact to an undoped sheet, unlike a metal that is evaporated straight onto one. The free sheet's edges are moved rigidly, which leaves out the contact's screening of the gap and the mixing of their states. Barriers read from transistors can be far lower. Only pure Fe, Co and Ni have spin, and no charge density wave is looked for, though a contact's free top layer can relax into one. The sheet can shift one thin slab's work function by up to about 0.3 eV.", "notes": ["its edges are moved with the potential at its middle, so once carriers enter a band that lies on one side, the barriers can be off by about 0.3 eV"], "definitions": "The electron barrier is the sheet's conduction edge less the Fermi level, and the hole barrier the Fermi level less its valence edge. The spacing is between the two facing planes of atoms. The work of separation parts the two without letting either relax.", "free_sheet": {"structure": "Janus 2H", "lattice_A": [3.233, 3.233], "ionisation_energy_eV": 5.216, "electron_affinity_eV": 3.286}, "values": {"electron_barrier_eV": 0.594, "hole_barrier_eV": 1.336, "work_function_of_slab_underside_eV": 3.647, "vacuum_level_change_on_adding_sheet_eV": 0.962, "rigid_work_of_separation_J_per_m2": 0.384, "spacing_between_outer_planes_A": 3.137}, "cells": [{"contact_thickness": "6 planes", "contact_strains": [0.0281, -0.023], "area_A2": 153.88, "weight": 0.5, "values": {"electron_barrier_eV": 0.654, "hole_barrier_eV": 1.276, "work_function_of_slab_underside_eV": 3.687, "vacuum_level_change_on_adding_sheet_eV": 0.983, "rigid_work_of_separation_J_per_m2": 0.396, "spacing_between_outer_planes_A": 3.124}, "largest_force_eV_per_A": 0.011, "structure_from_learned_potential": {"cell_A": [[-3.233, 11.199, 0.0], [-11.315, -8.4, 0.0], [0.0, 0.0, 26.924]], "symbols": ["W", "S", "Se", "W", "S", "Se", "W", "S", "Se", "W", "S", "Se", "W", "S", "Se", "W", "S", "Se", "W", "S", "Se", "W", "S", "Se", "W", "S", "Se", "W", "S", "Se", "W", "S", "Se", "W", "S", "Se", "W", "S", "Se", "W", "S", "Se", "W", "S", "Se", "W", "S", "Se", "W", "S", "Se", "Tl", "Tl", "Tl", "Tl", "Tl", "Tl", "Tl", "Tl", "Tl", "Tl", "Tl", "Tl", "Tl", "Tl", "Tl", "Tl", "Tl", "Tl", "Tl", "Tl", "Tl", "Tl", "Tl", "Tl", "Tl", "Tl", "Tl", "Tl", "Tl", "Tl", "Tl", "Tl", "Tl", "Tl", "Tl", "Tl", "Tl", "Tl", "Tl", "Tl", "Tl", "Tl", "Tl", "Tl", "Tl", "Tl", "Tl", "Tl"], "positions_A": [[-15.386, -5.7, 18.388], [-15.388, -3.829, 19.915], [-15.397, -3.833, 16.699], [-17.013, -2.895, 18.389], [-17.005, -1.029, 19.92], [-17.006, -1.033, 16.687], [-18.617, -0.093, 18.389], [-18.621, 1.772, 19.921], [-18.625, 1.773, 16.695], [-13.772, -2.894, 18.378], [-13.772, -1.03, 19.91], [-13.776, -1.029, 16.678], [-15.391, -0.101, 18.383], [-15.388, 1.77, 19.912], [-15.395, 1.767, 16.692], [-17.008, 2.708, 18.385], [-17.002, 4.571, 19.916], [-17.007, 4.57, 16.677], [-10.541, -2.898, 18.376], [-10.544, -1.03, 19.908], [-10.534, -1.025, 16.69], [-12.161, -0.094, 18.375], [-12.162, 1.768, 19.911], [-12.157, 1.772, 16.673], [-13.772, 2.702, 18.378], [-13.775, 4.57, 19.909], [-13.773, 4.57, 16.687], [-15.393, 5.503, 18.377], [-15.39, 7.37, 19.908], [-15.391, 7.37, 16.682], [-8.92, -0.094, 18.386], [-8.928, 1.771, 19.917], [-8.921, 1.776, 16.693], [-10.546, 2.701, 18.382], [-10.547, 4.569, 19.915], [-10.534, 4.57, 16.694], [-12.159, 5.507, 18.38], [-12.164, 7.369, 19.912], [-12.156, 7.37, 16.674], [-5.696, -0.1, 18.393], [-5.692, 1.771, 19.921], [-5.691, 1.765, 16.701], [-7.309, 2.71, 18.39], [-7.309, 4.571, 19.924], [-7.308, 4.572, 16.686], [-8.921, 5.501, 18.39], [-8.926, 7.373, 19.918], [-8.921, 7.373, 16.704], [-10.549, 8.306, 18.385], [-10.547, 10.168, 19.921], [-10.537, 10.17, 16.688], [-3.102, 4.59, 13.531], [-0.056, 0.026, 13.554], [-5.935, 2.496, 13.508], [-2.892, -2.075, 13.561], [-8.723, 0.382, 13.565], [-5.723, -4.17, 13.492], [-11.569, -1.729, 13.559], [-8.55, -6.267, 13.559], [-11.488, -5.055, 12.979], [-11.665, 1.584, 13.014], [-3.002, 1.248, 13.025], [-3.187, 7.902, 12.999], [-5.812, -0.854, 12.97], [-6.033, 5.805, 12.975], [-8.652, -2.952, 12.987], [-8.866, 3.701, 12.942], [-12.932, -2.8, 10.54], [-9.901, -7.35, 10.54], [-4.445, 3.5, 10.54], [-1.414, -1.05, 10.54], [-7.274, 1.4, 10.54], [-4.243, -3.15, 10.54], [-10.103, -0.7, 10.54], [-7.072, -5.25, 10.54], [-10.002, -4.025, 10.01], [-10.204, 2.625, 10.01], [-1.516, 2.275, 10.01], [-13.033, 0.525, 10.01], [-4.344, 0.175, 10.01], [-4.546, 6.825, 10.01], [-7.173, -1.925, 10.01], [-7.375, 4.725, 10.01], [-11.518, -1.75, 7.629], [-8.487, -6.3, 7.629], [-3.031, 4.55, 7.629], [-11.316, -8.4, 7.629], [-5.86, 2.45, 7.629], [-2.829, -2.1, 7.629], [-8.689, 0.35, 7.629], [-5.658, -4.2, 7.629], [-8.588, -2.975, 7.0], [-8.79, 3.675, 7.0], [-11.416, -5.075, 7.0], [-11.619, 1.575, 7.0], [-2.93, 1.225, 7.0], [-3.132, 7.875, 7.0], [-5.759, -0.875, 7.0], [-5.961, 5.775, 7.0]]}, "structure_after_dft": {"cell_A": [[-3.233, 11.199, 0.0], [-11.315, -8.4, 0.0], [0.0, 0.0, 26.924]], "symbols": ["W", "S", "Se", "W", "S", "Se", "W", "S", "Se", "W", "S", "Se", "W", "S", "Se", "W", "S", "Se", "W", "S", "Se", "W", "S", "Se", "W", "S", "Se", "W", "S", "Se", "W", "S", "Se", "W", "S", "Se", "W", "S", "Se", "W", "S", "Se", "W", "S", "Se", "W", "S", "Se", "W", "S", "Se", "Tl", "Tl", "Tl", "Tl", "Tl", "Tl", "Tl", "Tl", "Tl", "Tl", "Tl", "Tl", "Tl", "Tl", "Tl", "Tl", "Tl", "Tl", "Tl", "Tl", "Tl", "Tl", "Tl", "Tl", "Tl", "Tl", "Tl", "Tl", "Tl", "Tl", "Tl", "Tl", "Tl", "Tl", "Tl", "Tl", "Tl", "Tl", "Tl", "Tl", "Tl", "Tl", "Tl", "Tl", "Tl", "Tl", "Tl", "Tl"], "positions_A": [[-15.384, -5.697, 18.392], [-15.382, -3.826, 19.918], [-15.4, -3.831, 16.695], [-17.009, -2.894, 18.396], [-16.998, -1.025, 19.923], [-17.01, -1.032, 16.684], [-18.616, -0.09, 18.397], [-18.614, 1.775, 19.926], [-18.628, 1.773, 16.689], [-13.771, -2.893, 18.377], [-13.769, -1.029, 19.908], [-13.773, -1.029, 16.667], [-15.388, -0.099, 18.382], [-15.385, 1.772, 19.909], [-15.394, 1.768, 16.682], [-17.006, 2.708, 18.383], [-16.996, 4.573, 19.914], [-17.009, 4.572, 16.671], [-10.539, -2.896, 18.378], [-10.545, -1.028, 19.911], [-10.529, -1.02, 16.688], [-12.158, -0.092, 18.376], [-12.162, 1.77, 19.911], [-12.152, 1.776, 16.671], [-13.772, 2.706, 18.376], [-13.775, 4.571, 19.907], [-13.769, 4.574, 16.672], [-15.389, 5.506, 18.374], [-15.388, 7.372, 19.905], [-15.388, 7.374, 16.668], [-8.919, -0.091, 18.394], [-8.927, 1.774, 19.926], [-8.918, 1.779, 16.693], [-10.542, 2.704, 18.39], [-10.546, 4.572, 19.921], [-10.529, 4.573, 16.696], [-12.157, 5.507, 18.383], [-12.164, 7.37, 19.917], [-12.15, 7.373, 16.674], [-5.691, -0.099, 18.404], [-5.687, 1.774, 19.928], [-5.693, 1.765, 16.709], [-7.307, 2.71, 18.399], [-7.304, 4.573, 19.932], [-7.307, 4.572, 16.685], [-8.918, 5.504, 18.401], [-8.923, 7.375, 19.927], [-8.922, 7.375, 16.713], [-10.546, 8.308, 18.397], [-10.544, 10.171, 19.93], [-10.537, 10.172, 16.69], [-3.022, 4.537, 13.555], [-0.011, 0.019, 13.562], [-5.893, 2.506, 13.519], [-2.834, -2.09, 13.621], [-8.685, 0.327, 13.594], [-5.659, -4.213, 13.483], [-11.556, -1.756, 13.573], [-8.518, -6.286, 13.584], [-11.43, -5.079, 12.872], [-11.624, 1.567, 12.901], [-2.963, 1.217, 12.91], [-3.148, 7.888, 12.887], [-5.755, -0.867, 12.902], [-5.948, 5.799, 12.896], [-8.605, -2.971, 12.898], [-8.834, 3.66, 12.904], [-12.932, -2.8, 10.654], [-9.901, -7.35, 10.654], [-4.445, 3.5, 10.654], [-1.414, -1.05, 10.654], [-7.274, 1.4, 10.654], [-4.243, -3.15, 10.654], [-10.103, -0.7, 10.654], [-7.072, -5.25, 10.654], [-10.002, -4.025, 9.907], [-10.204, 2.625, 9.907], [-1.516, 2.275, 9.907], [-13.033, 0.525, 9.907], [-4.344, 0.175, 9.907], [-4.546, 6.825, 9.907], [-7.173, -1.925, 9.907], [-7.375, 4.725, 9.907], [-11.518, -1.75, 7.714], [-8.487, -6.3, 7.714], [-3.031, 4.55, 7.714], [-11.316, -8.4, 7.714], [-5.86, 2.45, 7.714], [-2.829, -2.1, 7.714], [-8.689, 0.35, 7.714], [-5.658, -4.2, 7.714], [-8.588, -2.975, 6.982], [-8.79, 3.675, 6.982], [-11.416, -5.075, 6.982], [-11.619, 1.575, 6.982], [-2.93, 1.225, 6.982], [-3.132, 7.875, 6.982], [-5.759, -0.875, 6.982], [-5.961, 5.775, 6.982]]}}, {"contact_thickness": "8 planes", "contact_strains": [0.0281, -0.023], "area_A2": 153.88, "weight": 0.5, "values": {"electron_barrier_eV": 0.535, "hole_barrier_eV": 1.395, "work_function_of_slab_underside_eV": 3.607, "vacuum_level_change_on_adding_sheet_eV": 0.941, "rigid_work_of_separation_J_per_m2": 0.373, "spacing_between_outer_planes_A": 3.15}, "largest_force_eV_per_A": 0.013, "structure_from_learned_potential": {"cell_A": [[-3.233, 11.199, 0.0], [-11.315, -8.4, 0.0], [0.0, 0.0, 30.104]], "symbols": ["W", "S", "Se", "W", "S", "Se", "W", "S", "Se", "W", "S", "Se", "W", "S", "Se", "W", "S", "Se", "W", "S", "Se", "W", "S", "Se", "W", "S", "Se", "W", "S", "Se", "W", "S", "Se", "W", "S", "Se", "W", "S", "Se", "W", "S", "Se", "W", "S", "Se", "W", "S", "Se", "W", "S", "Se", "Tl", "Tl", "Tl", "Tl", "Tl", "Tl", "Tl", "Tl", "Tl", "Tl", "Tl", "Tl", "Tl", "Tl", "Tl", "Tl", "Tl", "Tl", "Tl", "Tl", "Tl", "Tl", "Tl", "Tl", "Tl", "Tl", "Tl", "Tl", "Tl", "Tl", "Tl", "Tl", "Tl", "Tl", "Tl", "Tl", "Tl", "Tl", "Tl", "Tl", "Tl", "Tl", "Tl", "Tl", "Tl", "Tl", "Tl", "Tl", "Tl", "Tl", "Tl", "Tl", "Tl", "Tl", "Tl", "Tl", "Tl", "Tl", "Tl", "Tl", "Tl", "Tl", "Tl", "Tl"], "positions_A": [[-19.905, -4.916, 21.57], [-19.895, -3.049, 23.099], [-19.897, -3.054, 19.866], [-21.508, -2.114, 21.568], [-21.511, -0.249, 23.1], [-21.516, -0.248, 19.874], [-23.134, 0.678, 21.573], [-23.13, 2.55, 23.101], [-23.13, 2.544, 19.883], [-18.281, -2.122, 21.561], [-18.278, -0.25, 23.089], [-18.287, -0.254, 19.871], [-19.9, 0.688, 21.563], [-19.892, 2.55, 23.094], [-19.899, 2.548, 19.853], [-21.509, 3.478, 21.566], [-21.51, 5.35, 23.094], [-21.522, 5.347, 19.879], [-15.052, -2.114, 21.552], [-15.052, -0.253, 23.088], [-15.046, -0.249, 19.849], [-16.662, 0.682, 21.555], [-16.665, 2.549, 23.086], [-16.664, 2.55, 19.863], [-18.284, 3.482, 21.554], [-18.281, 5.349, 23.085], [-18.281, 5.349, 19.859], [-19.896, 6.286, 21.556], [-19.894, 8.149, 23.088], [-19.9, 8.15, 19.853], [-13.437, 0.68, 21.561], [-13.438, 2.548, 23.093], [-13.423, 2.549, 19.874], [-15.05, 3.487, 21.557], [-15.055, 5.348, 23.09], [-15.046, 5.35, 19.85], [-16.664, 6.28, 21.553], [-16.668, 8.148, 23.086], [-16.658, 8.154, 19.868], [-10.2, 0.689, 21.569], [-10.2, 2.55, 23.104], [-10.198, 2.551, 19.865], [-11.811, 3.48, 21.57], [-11.817, 5.352, 23.097], [-11.811, 5.352, 19.885], [-13.44, 6.285, 21.564], [-13.438, 8.147, 23.1], [-13.427, 8.149, 19.866], [-15.043, 9.084, 21.564], [-15.053, 10.949, 23.096], [-15.043, 10.955, 19.872], [-3.13, 4.586, 16.768], [-0.109, 0.06, 16.762], [-5.976, 2.508, 16.739], [-2.933, -2.046, 16.756], [-8.813, 0.421, 16.714], [-5.77, -4.153, 16.776], [-11.602, -1.688, 16.781], [-8.597, -6.247, 16.702], [-11.532, -5.033, 16.153], [-11.753, 1.61, 16.079], [-3.054, 1.256, 16.118], [-3.238, 7.895, 16.19], [-5.888, -0.843, 16.188], [-6.068, 5.814, 16.176], [-8.698, -2.941, 16.119], [-8.913, 3.718, 16.121], [-12.932, -2.8, 13.764], [-9.901, -7.35, 13.764], [-4.445, 3.5, 13.764], [-1.414, -1.05, 13.764], [-7.274, 1.4, 13.764], [-4.243, -3.15, 13.764], [-10.103, -0.7, 13.764], [-7.072, -5.25, 13.764], [-10.002, -4.025, 13.065], [-10.204, 2.625, 13.065], [-1.516, 2.275, 13.065], [-13.033, 0.525, 13.065], [-4.344, 0.175, 13.065], [-4.546, 6.825, 13.065], [-7.173, -1.925, 13.065], [-7.375, 4.725, 13.065], [-11.518, -1.75, 10.828], [-8.487, -6.3, 10.828], [-3.031, 4.55, 10.828], [-11.316, -8.4, 10.828], [-5.86, 2.45, 10.828], [-2.829, -2.1, 10.828], [-8.689, 0.35, 10.828], [-5.658, -4.2, 10.828], [-8.588, -2.975, 10.052], [-8.79, 3.675, 10.052], [-11.416, -5.075, 10.052], [-11.619, 1.575, 10.052], [-2.93, 1.225, 10.052], [-3.132, 7.875, 10.052], [-5.759, -0.875, 10.052], [-5.961, 5.775, 10.052], [-10.103, -0.7, 7.835], [-7.072, -5.25, 7.835], [-12.932, -2.8, 7.835], [-9.901, -7.35, 7.835], [-4.445, 3.5, 7.835], [-1.414, -1.05, 7.835], [-7.274, 1.4, 7.835], [-4.243, -3.15, 7.835], [-7.173, -1.925, 7.0], [-7.375, 4.725, 7.0], [-10.002, -4.025, 7.0], [-10.204, 2.625, 7.0], [-1.516, 2.275, 7.0], [-13.033, 0.525, 7.0], [-4.344, 0.175, 7.0], [-4.546, 6.825, 7.0]]}, "structure_after_dft": {"cell_A": [[-3.233, 11.199, 0.0], [-11.315, -8.4, 0.0], [0.0, 0.0, 30.104]], "symbols": ["W", "S", "Se", "W", "S", "Se", "W", "S", "Se", "W", "S", "Se", "W", "S", "Se", "W", "S", "Se", "W", "S", "Se", "W", "S", "Se", "W", "S", "Se", "W", "S", "Se", "W", "S", "Se", "W", "S", "Se", "W", "S", "Se", "W", "S", "Se", "W", "S", "Se", "W", "S", "Se", "W", "S", "Se", "Tl", "Tl", "Tl", "Tl", "Tl", "Tl", "Tl", "Tl", "Tl", "Tl", "Tl", "Tl", "Tl", "Tl", "Tl", "Tl", "Tl", "Tl", "Tl", "Tl", "Tl", "Tl", "Tl", "Tl", "Tl", "Tl", "Tl", "Tl", "Tl", "Tl", "Tl", "Tl", "Tl", "Tl", "Tl", "Tl", "Tl", "Tl", "Tl", "Tl", "Tl", "Tl", "Tl", "Tl", "Tl", "Tl", "Tl", "Tl", "Tl", "Tl", "Tl", "Tl", "Tl", "Tl", "Tl", "Tl", "Tl", "Tl", "Tl", "Tl", "Tl", "Tl", "Tl", "Tl"], "positions_A": [[-19.9, -4.916, 21.592], [-19.888, -3.047, 23.118], [-19.903, -3.056, 19.881], [-21.507, -2.112, 21.592], [-21.503, -0.246, 23.122], [-21.521, -0.248, 19.884], [-23.13, 0.678, 21.6], [-23.125, 2.553, 23.123], [-23.132, 2.542, 19.906], [-18.279, -2.121, 21.575], [-18.275, -0.249, 23.1], [-18.287, -0.255, 19.875], [-19.897, 0.687, 21.577], [-19.886, 2.552, 23.106], [-19.902, 2.549, 19.864], [-21.508, 3.482, 21.586], [-21.504, 5.352, 23.111], [-21.526, 5.347, 19.887], [-15.05, -2.114, 21.566], [-15.054, -0.252, 23.101], [-15.043, -0.246, 19.861], [-16.662, 0.684, 21.566], [-16.666, 2.549, 23.096], [-16.661, 2.553, 19.862], [-18.28, 3.484, 21.565], [-18.279, 5.35, 23.095], [-18.279, 5.351, 19.859], [-19.894, 6.285, 21.567], [-19.892, 8.148, 23.099], [-19.899, 8.15, 19.858], [-13.433, 0.682, 21.582], [-13.438, 2.55, 23.112], [-13.417, 2.553, 19.888], [-15.048, 3.486, 21.573], [-15.057, 5.347, 23.108], [-15.04, 5.353, 19.866], [-16.662, 6.282, 21.569], [-16.67, 8.149, 23.102], [-16.652, 8.158, 19.879], [-10.198, 0.689, 21.594], [-10.196, 2.552, 23.127], [-10.198, 2.55, 19.882], [-11.809, 3.483, 21.596], [-11.814, 5.354, 23.122], [-11.812, 5.355, 19.909], [-13.437, 6.286, 21.592], [-13.436, 8.149, 23.125], [-13.426, 8.15, 19.886], [-15.042, 9.088, 21.587], [-15.053, 10.952, 23.118], [-15.041, 10.957, 19.885], [-3.069, 4.542, 16.739], [-0.036, 0.017, 16.737], [-5.862, 2.436, 16.728], [-2.851, -2.076, 16.735], [-8.725, 0.402, 16.69], [-5.668, -4.192, 16.77], [-11.528, -1.762, 16.757], [-8.499, -6.316, 16.673], [-11.439, -5.07, 16.003], [-11.658, 1.562, 15.998], [-2.947, 1.222, 15.976], [-3.153, 7.871, 16.019], [-5.794, -0.88, 16.019], [-5.98, 5.774, 16.002], [-8.595, -2.975, 16.007], [-8.793, 3.694, 15.989], [-12.932, -2.8, 13.814], [-9.901, -7.35, 13.814], [-4.445, 3.5, 13.814], [-1.414, -1.05, 13.814], [-7.274, 1.4, 13.814], [-4.243, -3.15, 13.814], [-10.103, -0.7, 13.814], [-7.072, -5.25, 13.814], [-10.002, -4.025, 12.976], [-10.204, 2.625, 12.976], [-1.516, 2.275, 12.976], [-13.033, 0.525, 12.976], [-4.344, 0.175, 12.976], [-4.546, 6.825, 12.976], [-7.173, -1.925, 12.976], [-7.375, 4.725, 12.976], [-11.518, -1.75, 10.89], [-8.487, -6.3, 10.89], [-3.031, 4.55, 10.89], [-11.316, -8.4, 10.89], [-5.86, 2.45, 10.89], [-2.829, -2.1, 10.89], [-8.689, 0.35, 10.89], [-5.658, -4.2, 10.89], [-8.588, -2.975, 9.993], [-8.79, 3.675, 9.993], [-11.416, -5.075, 9.993], [-11.619, 1.575, 9.993], [-2.93, 1.225, 9.993], [-3.132, 7.875, 9.993], [-5.759, -0.875, 9.993], [-5.961, 5.775, 9.993], [-10.103, -0.7, 7.914], [-7.072, -5.25, 7.914], [-12.932, -2.8, 7.914], [-9.901, -7.35, 7.914], [-4.445, 3.5, 7.914], [-1.414, -1.05, 7.914], [-7.274, 1.4, 7.914], [-4.243, -3.15, 7.914], [-7.173, -1.925, 7.022], [-7.375, 4.725, 7.022], [-10.002, -4.025, 7.022], [-10.204, 2.625, 7.022], [-1.516, 2.275, 7.022], [-13.033, 0.525, 7.022], [-4.344, 0.175, 7.022], [-4.546, 6.825, 7.022]]}}], "notes_on_the_results": {"notes": ["the sheet is polar, so its ionisation energy and affinity are those of the side that faces the contact; on the free sheet's far side the vacuum level differs from that side's by +0.71 eV, in r²SCAN"]}, "run_times": ["starting structure from the learned potential PET-MAD, 2 runs (99 to 115 atoms): 56 to 66 s each on 16 vCPUs (AMD EPYC).", "r²SCAN+rVV10 relaxation in our DFT code, 2 runs (99 to 115 atoms): 489 to 720 s each on 60 vCPUs (AMD EPYC, Intel Xeon).", "r²SCAN+rVV10 single point in our DFT code, 2 runs (99 to 115 atoms): 119 to 180 s each on 60 vCPUs (AMD EPYC).", "r²SCAN+rVV10 single points on the whole and its two parts in our DFT code, 2 runs (99 to 115 atoms): 125 to 188 s each on 60 vCPUs (AMD EPYC)."]}